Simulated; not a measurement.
{"series": "A film of tetragonal (P4mm) BaTiO₃ (001), 9 cation planes thick, at the polar bulk's lattice, between Pt(001) electrodes", "what_changes": "the film's endings", "about": "These values are gathered from the members' own records, and the series may have further members that aren't given here. A pair of members is compared in the methods that have both. The methods disagree on it if two put it in opposite orders, each by more than any stated margin, and it's otherwise too close to tell if one is within that margin. Signs are counted likewise. A percentage is null where the mean size is within the margin. Agreement between methods doesn't show that they're right.", "quantities": [{"quantity": "the upward polarisation in the film's middle, as a share of the bulk's at the same strain, after relaxing from the upward state", "methods_and_checks": ["Each is a shorted, periodic stack at 0 K, relaxed in r²SCAN+rVV10 in VASP from one domain, with interfaces that the learned potential PET-MAD proposed. The other methods are single points on that structure. The electrodes are strained onto the film, by amounts and in cells that can differ between members. An alloy is one ordered arrangement. A stack with an electrode of pure Fe, Co or Ni has collinear spin, and any other has no spin, even if it's magnetic. The barriers' changes on switching also miss our mark. Eight are a mean of 0.7 eV (130%) from measured ones, which is worse than guessing no change. SrRuO₃'s screening length on BaTiO₃ is 2.1 and 3.4 times two measured ones. An electrode twice as thick moved two stacks' changes by 0.05 eV (14 and 10%). Faces of nearly the same energy can have very different barriers, and the search can miss a lower one. Between HfO₂, Hf₀.₅Zr₀.₅O₂ and ZrO₂ on one electrode, beyond the usual shift between those films, 30% of the barriers differed by over 0.25 eV (14% of their mean), and the worst by 2.5 eV, which can reverse the change on switching. So such a difference may come from the face that was found, and not from the film or electrode."], "members": [{"member": "ending in BaO", "note": "It has doubts on its thinness.", "r²SCAN+rVV10": 1.2}, {"member": "ending in TiO₂", "note": "Polarised upwards: Its middle lost most of its polarisation across the film. It has doubts on its thinness. ", "r²SCAN+rVV10": 0.05}]}]}